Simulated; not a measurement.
{"formula": "Y3C2", "space_group": "R-3m", "property": "one free layer's structure and bands, and the energy to peel it off the crystal", "method": {"name": "r²SCAN+rVV10", "program": "dft", "known_error": "In our tests its exfoliation energies lay within the wide scatter of measurements for three crystals and 35% under the one measurement for a fourth, and of gapless layers only graphene has been compared, whose work function it put 0.3 eV too low."}, "notes": ["Those differ slightly, which adds to the error of any difference between the runs, and can by itself fail a check.", "The layer's values leave out spin–orbit coupling.", "The layer was relaxed with about 14 Å of vacuum between its images, keeping its symmetry, and wasn't tested for distortions or unstable vibrations. Its cell is converged to about 0.3% by its stress, with any steps made between relaxations in fixed cells.", "The space group and the ground state are the bulk crystal's, as are the sizes of the errors in the later notes, though their warnings about the method hold for the layer too."], "caution": "Some of these results are doubtful; see the notes after them.", "values": {"exfoliation_energy_meV_per_Å2": 85.5, "exfoliation_energy_meV_per_atom": 194, "exfoliation_energy_from_a_better_stacking_meV_per_Å2": 88.9, "layer_band_gap_eV": 0.0, "layer_states_at_fermi_level_per_eV_per_atom": 0.56, "layer_work_function_eV": 3.81, "layer_magnetic_order": "none", "layer_thickness_between_outermost_nuclei_Å": 5.43, "layer_strain_when_freed_percent": 0.2, "layer_spacing_in_the_crystal_Å": 9.35, "shortest_contact_between_layers_Å": 4.42}, "structure": {"free_layer": {"layer_group_in_its_standard_setting": "p-3m1", "cell": {"a": 3.627, "b": 3.627, "gamma": 120.0}, "columns": ["element", "x", "y", "height_Å"], "atoms": [["Y", 0.3333, 0.6667, -2.715], ["Y", 0.0, 0.0, 0.0], ["Y", 0.6667, 0.3333, 2.715], ["C", 0.6667, 0.3333, -1.605], ["C", 0.3333, 0.6667, 1.605]], "relaxed_in": "r²SCAN+rVV10"}, "bulk_crystal": {"cell": {"a": 3.62, "c": 28.055}, "sites": [["Y", "3a", 0, 0, 0], ["Y", "6c", 0, 0, 0.236], ["C", "6c", 0, 0, 0.3901]], "relaxed_in": "r²SCAN+rVV10", "starting_structure": "a calculated one from the Alexandria database"}}, "ground_state": {"method": "r²SCAN+rVV10", "program": "dft", "energy_above_hull_meV_per_atom": 21, "magnetic_order": "none"}, "notes_on_the_results": {"notes": ["By an estimate from runs of rigid layers, the crystal would gain 3.4 meV/Å² by sliding its layers to another stacking.", "The shortest contact between the crystal's layers is Y–Y, which may be partly a chemical bond, unlike those in the van der Waals crystals of our tests.", "The remaining notes are on the crystal's structure and ground state.", "Another structure of this formula, one from Alexandria in space group P-3m1, lies 8 meV per atom below the crystal."]}, "run_times": {"this_property": ["r²SCAN+rVV10 single point, 4 runs (5 atoms, 1,575 k-points): 15 to 30 s each on 4 vCPUs (AMD EPYC), summing to 86 s.", "r²SCAN+rVV10 single point (5 atoms, 1,575 k-points): 16 s on 16 vCPUs (AMD EPYC).", "r²SCAN+rVV10 single point, 4 runs (5 atoms, 225 k-points, cell with vacuum): from 10 s to 44 s (spin-polarised) on 4 vCPUs (AMD EPYC), summing to 91 s.", "r²SCAN+rVV10 relaxation in a fixed cell, 3 runs (5 atoms, 225 k-points, cell with vacuum): from 12 s (3 steps) to 19 s (4 steps) on 16 vCPUs (AMD EPYC), summing to 50 s.", "r²SCAN+rVV10 single point with band energies (5 atoms, 225 k-points, bands at 115 k-points, cell with vacuum): 8 s on 16 vCPUs (AMD EPYC).", "Together these used 32 vCPU-minutes."]}}